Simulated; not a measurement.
{"title": "OH* → O* + H*, at two bonded surface atoms (Al–OH and N–H) on AlN(10-10)", "sort": "decomposition of an adsorbed fragment", "process": "epitaxy on AlN from the vapour, or its doping, pretreatment or contamination", "equation": "OH* → O* + H*", "surface": "AlN(10-10): the unreconstructed m-plane. It is clean but for the reacting site. The site is two bonded surface atoms (Al and N), of which the first bears OH and the second H. In the equation, * marks a group on the surface.", "series": [{"series": "decomposition of an adsorbed fragment, as the reaction changes (crystal: AlN; face: (10-10); cover of the other sites: none; site: two bonded surface atoms; other atom's group: H)", "what_changes": "the reaction", "here": "OH* → O* + H*, at two bonded surface atoms (Al–OH and N–H)"}, {"series": "decomposition of an adsorbed fragment, as the crystal changes (reaction: OH* → O* + H*; face: (10-10); cover of the other sites: none; site: two bonded surface atoms; other atom's group: H)", "what_changes": "the crystal", "here": "AlN, at two bonded surface atoms (Al–OH and N–H)"}, {"series": "decomposition of an adsorbed fragment, as the face changes (reaction: OH* → O* + H*; crystal: AlN; cover of the other sites: none; other atom's group: H; at two bonded surface atoms (Al–OH and N–H))", "what_changes": "the face", "here": "(10-10)"}], "method": {"slab": "The slab has 6 atomic layers, and was built at the bulk's r²SCAN+rVV10 lattice constants. Its lowest two layers are held, as is the underside's ending of H. The top's reconstruction and cover were chosen, and weren't tested against others. For this record DFT relaxed all but the 48 held atoms of the slab's 115 (Al₄₈N₄₈H₁₈O), in a periodic cell of 12.42 by 9.95 Å at 90° (1.23 nm²) that is 22.5 Å high. Any DFT that went into making the slab beforehand, as for its lattice constants, was done in our DFT code, another plane-wave PAW code.", "dft": "Plane-wave PAW DFT in VASP 6.6.1, with a cutoff of 500 eV, a 2×2 mesh of k-points shifted from Γ by 0.5 and 0.5 of a step, Gaussian smearing of 0.02 eV and a dipole correction. The PAW datasets are VASP's Al, H_GW, N_GW_new and O_GW_new, whose projectors are applied in real space on slabs. Structures were converged on r²SCAN+rVV10's own forces, to 0.03 eV/Å unless a doubt says otherwise, by our optimiser, in which a learned potential only chooses the next point. Each energy is then a single point from a fresh start, with its total moment held at a whole number. Where a closed shell on a slab had orbitals that polarise easily, or a narrow gap, a start with opposed moments was tried too, and a triplet if that won, if the gap was narrow or, in r²SCAN+rVV10, if one atom had filled and empty levels close together. A molecule with a small gap was tried at other total moments. Other methods began from r²SCAN+rVV10's moments, and on a slab kept an open shell's total. The lowest state is given, and that search can miss a lower one. The values in HSE06-D3(BJ), rev-vdW-DF2 and RPBE are such single points on r²SCAN+rVV10's structures, and not those methods' own minima or saddles. RPBE has no dispersion term, so can put a state that dispersion binds, as it does a large adsorbed molecule, far too high. Short launches in RPBE start each run, seed its spins, and print the charges of r²SCAN+rVV10's orbitals, which they then hold still. Their energies and forces, of which VASP can warn, aren't used.", "search": "Paths were searched with the potential PET-MAD (PET-MAD-S 1.6, learned from r²SCAN without spin), with D3(BJ) added. From 24 choices of reacting atoms it relaxed 98 poses with the bonds half made, tried to climb from 16 of them to saddles, and drove the bonds from 10 other starts, and found 21 paths, repeats included. The choices were of these sorts: the group's H moves to a surface N atom that is three or more bonds from its site, and its O atom bonds to a surface N atom that is bonded to its site; the group's H moves to a surface N atom that is three or more bonds from its site, and its O atom bonds to a surface Al atom that is two bonds from its site; the group's H moves to a surface N atom that is three or more bonds from its site, and its O atom bonds to a surface N atom that is three or more bonds from its site; the group's H moves to a surface Al atom that is two bonds from its site, and its O atom bonds to a surface N atom that is bonded to its site; the group's H moves to a surface Al atom that is two bonds from its site, and its O atom bonds to a surface N atom that is three or more bonds from its site; the group's H moves to a surface Al atom that is two bonds from its site, and its O atom bonds to a surface Al atom that is two bonds from its site. 2 of the lowest paths were then tried in DFT. The record gives one that runs downhill from the gas if there is one, and otherwise the lowest, preferring those without side reactions. Each saddle has a negative curvature in DFT, and was followed down on both sides. A lower path, or another reaction altogether, may exist.", "zero_point_terms": "They are harmonic, from the vibrations of 9 atoms at and around the reacting bonds, with all the others held. Each is for r²SCAN+rVV10's own states, and needn't suit a method whose value is between others. DFT's are from central differences of 0.03 Å, which soften the turning of an X–H, so that a free H₂'s or HF's reads up to about 200i cm⁻¹. "}, "known_errors": ["This sort of step missed our check against measurements. Against a barrier that we estimated from the measured lifetime of SiH₃ on Si(001) and an assumed prefactor, with zero-point terms added and the lowest of our mechanisms, r²SCAN+rVV10 was 0.34 eV too low (36% of its size). On the same structures the error was 0.34 eV (37%) in HSE06-D3(BJ), 0.53 eV (56%) in rev-vdW-DF2, 0.40 eV (43%) in RPBE. These checks, and any counts of repeated searches, are from calculations in our DFT code, another code. On our DFT code's structures for 81 cases, VASP's barriers and energies differed from that code's by a mean 0.016 eV in r²SCAN+rVV10 (1.4% of their mean size), by 0.009 eV or less in HSE06-D3(BJ) and RPBE (under 1%), and by 0.031 eV in rev-vdW-DF2 (3%). In the 38 quickest of 64 cases that were repeated whole, r²SCAN+rVV10's values differed by a median 0.013 eV (1%). But three of those searches ended with another path or site, and had values up to fourfold, or 1.5 eV, apart.", "In 94 random steps of this kind, a second search with two to four times the tries found a path more than 0.1 eV lower, or one with no barrier, in 6, where barriers averaged 1.0 eV. Six slower ones hadn't ended, and neither search can find a mechanism that wasn't among its routes.", "In our DFT code, a finer k-mesh moved barriers and reaction energies by under 0.01 eV on average (under 1%), and by 0.17 eV at most.", "Energies are electronic ones, extrapolated to no smearing, with no zero-point, thermal or entropy terms and no spin–orbit coupling. They hold for this slab and coverage, and the slab's size wasn't varied for this case."], "reacting_bonds": {"site_and_mechanism": "the group's H moves to a surface N atom that is three or more bonds from its site, and its O atom bonds to a surface Al atom that is two bonds from its site", "bonds_to_form": ["H115–N5", "O114–Al1"], "bonds_to_break": ["O114–H115"]}, "outcome": "Two saddles were found on the path.", "values": [{"quantity": "barrier", "definition": "The energy of saddle 2 less that of the surface before the step. It's the path's largest rise from a minimum to a later saddle.", "eV": {"r²SCAN+rVV10": 1.29, "HSE06-D3(BJ)": 1.37, "rev-vdW-DF2": 1.18, "RPBE": 1.29}, "agreement": "The slab's 3 methods with dispersion span 0.19 eV, or 15% of r²SCAN+rVV10's value.", "zero_point_term_to_add_eV": {"r²SCAN+rVV10": -0.1}}, {"quantity": "reverse barrier", "definition": "The energy of saddle 2 less that of the path's end. It's the largest such rise on the way back from the path's end.", "eV": {"r²SCAN+rVV10": 1.13, "HSE06-D3(BJ)": 1.15, "rev-vdW-DF2": 1.08, "RPBE": 1.14}, "agreement": "The slab's 3 methods with dispersion span 0.07 eV, or 6% of r²SCAN+rVV10's value.", "zero_point_term_to_add_eV": {"r²SCAN+rVV10": -0.12}}, {"quantity": "reaction energy", "definition": "The energy of the path's end less that of the surface before the step. It's negative where the step releases energy. The product is the minimum in which this path ends, and may not be the lowest.", "eV": {"r²SCAN+rVV10": 0.16, "HSE06-D3(BJ)": 0.22, "rev-vdW-DF2": 0.1, "RPBE": 0.15}, "agreement": "The slab's 3 methods with dispersion agree on the sign, and span 0.12 eV, or 75% of r²SCAN+rVV10's value. RPBE, without dispersion, has the same sign as r²SCAN+rVV10.", "zero_point_term_to_add_eV": {"r²SCAN+rVV10": 0.02}}], "rate_constants": {"about": "log₁₀ of rates in s⁻¹ over one saddle at one site, by harmonic transition-state theory. Each takes its method's energies, and r²SCAN+rVV10's quantum vibrations of the atoms that the zero-point terms cover, with those under 50 cm⁻¹ raised to that. The spread is that of the methods with dispersion. It isn't the whole error, since tunnelling, other paths, anharmonic motion and the other atoms' entropy are left out. None is given where a barrier is too low for the theory, or from a molecule that the method binds by under 3kT. They haven't been checked against measurements, and aren't rates of growth or etching.", "tables": [{"of": "From the surface before the step over saddle 2.", "rates": [{"celsius": 1100, "log10_per_second": {"r²SCAN+rVV10": 7.9, "HSE06-D3(BJ)": 7.6, "rev-vdW-DF2": 8.3, "RPBE": 7.9}, "spread_in_decades": 0.7}, {"celsius": 1350, "log10_per_second": {"r²SCAN+rVV10": 8.6, "HSE06-D3(BJ)": 8.3, "rev-vdW-DF2": 8.9, "RPBE": 8.6}, "spread_in_decades": 0.6}, {"celsius": 1600, "log10_per_second": {"r²SCAN+rVV10": 9.1, "HSE06-D3(BJ)": 8.8, "rev-vdW-DF2": 9.4, "RPBE": 9.1}, "spread_in_decades": 0.6}]}, {"of": "Backwards from the path's end over saddle 2.", "rates": [{"celsius": 1100, "log10_per_second": {"r²SCAN+rVV10": 9.3, "HSE06-D3(BJ)": 9.2, "rev-vdW-DF2": 9.5, "RPBE": 9.3}, "spread_in_decades": 0.3}, {"celsius": 1350, "log10_per_second": {"r²SCAN+rVV10": 9.9, "HSE06-D3(BJ)": 9.8, "rev-vdW-DF2": 10.1, "RPBE": 9.9}, "spread_in_decades": 0.3}, {"celsius": 1600, "log10_per_second": {"r²SCAN+rVV10": 10.4, "HSE06-D3(BJ)": 10.3, "rev-vdW-DF2": 10.5, "RPBE": 10.3}, "spread_in_decades": 0.2}]}]}, "notes": ["Where two minima follow each other on the path, the saddle between them wasn't located. They can differ in conformation or in bonding.", "A separate search over sites and conformers found no product of this equation alone that lies more than 0.05 eV below this path's.", "HSE06-D3(BJ)'s exact exchange is on VASP's coarser grid (PRECFOCK = Fast). "], "states": {"about": "All of these are r²SCAN+rVV10's, unless a key names another method. An atom's number is its place in the cell, and a bonded neighbour is any atom within about 1.3 times the sum of the covalent radii, which at a saddle can be a mere contact. Energies count from the surface before the step, with any arriving gas far away. An imaginary wavenumber is from DFT's curvature along a direction that the optimiser's model gave, so its size is roughly a lower limit. Stiff vibrations are the harmonic ones above 1300 cm⁻¹, of the atoms around the reacting bonds alone. A slab's gap and edges are those of the whole thin slab at its k-points, surface states and underside included, so they aren't the material's own. Those points omit Γ, so they can overstate even the slab's gap, and serve only to compare states. The dipole is the whole cell's, and is positive where its positive end is on top. Bader's charges are from VASP's smooth valence density, in basins that critic2 found, and in tests lay up to 0.23 e from those of our DFT code (about 6% of Si's, and 10% of H's). ", "in_order": [{"state": "the surface before the step", "is": "a minimum", "energy_eV": 0.0, "lengths_Å": {"H115–N5": 4.87, "O114–Al1": 3.69, "O114–H115": 0.96}, "stiff_vibrations_per_cm": [3833], "bonded_neighbours_Å": {"Al1": "N5 1.77, N22 1.83, N21 1.84", "N5": "Al1 1.77, Al26 1.81, Al25 1.83", "O114": "H115 0.96, Al2 1.72", "H115": "O114 0.96"}, "bader_charges_e": {"Al1": 2.34, "N5": -2.33, "O114": -1.49, "H115": 0.65}, "gap_eV": {"r²SCAN+rVV10": 3.44, "HSE06-D3(BJ)": 4.19}, "band_edges_from_the_vacuum_eV": {"r²SCAN+rVV10": {"highest_filled": -6.06, "lowest_empty": -2.61}, "HSE06-D3(BJ)": {"highest_filled": -6.56, "lowest_empty": -2.37}}, "dipole_e_Å": 0.81}, {"state": "the path's start", "is": "a minimum", "energy_eV": 0.0, "lengths_Å": {"H115–N5": 4.89, "O114–Al1": 3.68, "O114–H115": 0.96}}, {"state": "saddle 1", "is": "a saddle", "energy_eV": 0.29, "lengths_Å": {"H115–N5": 4.0, "O114–Al1": 2.37, "O114–H115": 0.96}, "angles_deg": {"O114–H115–N5": 29, "H115–O114–Al1": 113}, "stiff_vibrations_per_cm": [3783], "bonded_neighbours_Å": {"Al1": "N5 1.79, N22 1.85, N21 1.92, O114 2.37", "N5": "Al1 1.79, Al26 1.80, Al25 1.82", "O114": "H115 0.96, Al2 1.82, Al1 2.37", "H115": "O114 0.96"}, "bader_charges_e": {"Al1": 2.38, "N5": -2.33, "O114": -1.49, "H115": 0.64}, "gap_eV": {"r²SCAN+rVV10": 3.24, "HSE06-D3(BJ)": 3.99}, "dipole_e_Å": 1.06}, {"state": "intermediate 1", "is": "a minimum", "energy_eV": 0.28, "lengths_Å": {"H115–N5": 3.87, "O114–Al1": 2.1, "O114–H115": 0.97}}, {"state": "intermediate 2", "is": "a minimum", "energy_eV": 0.26, "lengths_Å": {"H115–N5": 3.2, "O114–Al1": 2.0, "O114–H115": 0.96}}, {"state": "saddle 2", "is": "a saddle", "energy_eV": 1.29, "lengths_Å": {"H115–N5": 1.35, "O114–Al1": 1.86, "O114–H115": 1.29}, "angles_deg": {"O114–H115–N5": 140, "H115–O114–Al1": 69}, "imaginary_wavenumber_per_cm": 1489, "stiff_vibrations_per_cm": [1709], "bonded_neighbours_Å": {"Al1": "H115 1.84, N22 1.85, N5 1.89, N21 1.91, O114 1.86", "N5": "H115 1.35, Al26 1.83, Al25 1.86, Al1 1.89", "O114": "Al1 1.86, Al2 1.88", "H115": "N5 1.35, Al1 1.84"}, "bader_charges_e": {"Al1": 2.41, "N5": -2.21, "O114": -1.52, "H115": 0.51}, "gap_eV": {"r²SCAN+rVV10": 3.37, "HSE06-D3(BJ)": 4.11}, "dipole_e_Å": 0.88}, {"state": "the path's end", "is": "a minimum", "energy_eV": 0.16, "lengths_Å": {"H115–N5": 1.02, "O114–Al1": 1.79, "O114–H115": 2.72}, "stiff_vibrations_per_cm": [3416], "bonded_neighbours_Å": {"Al1": "O114 1.79, N22 1.86, N5 1.94, N21 1.99", "N5": "H115 1.02, Al26 1.87, Al25 1.88, Al1 1.94", "O114": "Al2 1.79, Al1 1.79", "H115": "N5 1.02"}, "bader_charges_e": {"Al1": 2.42, "N5": -2.03, "O114": -1.62, "H115": 0.41}, "gap_eV": {"r²SCAN+rVV10": 3.03, "HSE06-D3(BJ)": 3.9}, "dipole_e_Å": 0.84}]}, "structures": {"about": "Positions in Å of the reacting groups and the atoms that hold them, with the vacuum along +z. The slab is periodic in its plane, so two bonded atoms may be printed a cell apart. The minima and saddles are r²SCAN+rVV10's.", "the path's start": "Al1 1.57 2.58 13.53; Al2 4.65 2.42 13.81; N5 1.56 4.34 13.73; N21 0.01 1.85 12.89; N22 3.12 1.87 12.86; Al25 0.00 4.92 12.96; Al26 3.07 4.92 12.91; O114 4.64 2.09 15.50; H115 4.67 1.16 15.76", "saddle 1": "Al1 1.70 2.54 13.69; Al2 4.50 2.41 13.76; N5 1.58 4.33 13.74; N21 0.06 1.86 12.96; N22 3.09 1.84 12.70; Al25 0.02 4.90 12.97; Al26 3.05 4.92 12.89; O114 3.46 2.22 15.23; H115 3.44 1.35 15.65", "saddle 2": "Al1 1.71 2.42 13.70; Al2 4.37 2.49 13.81; N5 1.63 4.31 13.77; N21 0.05 1.86 12.95; N22 3.10 1.80 12.66; Al25 0.04 4.89 13.01; Al26 3.07 4.94 12.84; O114 2.97 2.66 15.05; H115 2.38 3.77 14.75", "the path's end": "Al1 1.82 2.40 13.85; Al2 4.39 2.40 13.85; N5 1.56 4.33 13.73; N21 0.09 1.89 12.99; N22 3.10 1.83 12.64; Al25 -0.03 4.91 12.93; Al26 3.10 4.92 12.84; O114 3.10 2.34 15.09; H115 1.64 4.60 14.71"}, "run_times": ["relaxations with the learned potential PET-MAD and D3(BJ) (115 atoms): 99 s on 8 vCPUs (AMD EPYC).", "search for the step's paths with the learned potential PET-MAD and D3(BJ) (115 atoms): 1,913 s on 16 vCPUs (AMD EPYC).", "r²SCAN+rVV10 relaxation in VASP, with the learned potential PET-MAD choosing the steps, 2 runs (115 atoms): 372 to 514 s each on 32 vCPUs (AMD EPYC, Intel Xeon).", "r²SCAN+rVV10 single point in VASP, after a rough start in RPBE, 8 runs (115 atoms): 274 to 408 s each on 32 vCPUs (AMD EPYC, Intel Xeon).", "r²SCAN+rVV10 search for saddles and their ends in VASP, with the learned potential PET-MAD choosing the steps (115 atoms): 8,043 s on 32 vCPUs (AMD EPYC).", "rev-vdW-DF2 single point in VASP, after a rough start in RPBE, 4 runs (115 atoms): 218 to 277 s each on 16 vCPUs (AMD EPYC).", "RPBE single point in VASP, after a rough start in RPBE, 4 runs (115 atoms): 180 to 298 s each on 16 vCPUs (AMD EPYC, Intel Xeon).", "HSE06-D3(BJ) single point in VASP, after a rough start in RPBE, 4 runs (115 atoms): 1,119 to 1,875 s each on 32 vCPUs (AMD EPYC).", "r²SCAN+rVV10 force constants by finite differences in VASP, 4 runs (115 atoms): 3,864 to 8,225 s each on 32 vCPUs (AMD EPYC, Intel Xeon).", "search for the lowest product with the learned potential PET-MAD and D3(BJ) (115 atoms): 230 s on 16 vCPUs (Intel Xeon)."]}